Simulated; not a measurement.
{"formula": "CoNi3Cu", "space_group": "R3m", "property": "magnetic ground state among collinear orders", "method": {"name": "r²SCAN", "program": "dft", "known_error": "On metals of V to Ni other than oxides and halides in our tests, it told rightly whether a magnet has a net moment or is an antiferromagnet in 82 of 96, made strong magnets' net moments 14% too large on average, and gave moments to 13 of 22 that have no magnetic order. Its competing phases and elements may have used any of our builds. Put on one zero, their energies agreed within 0.13 meV per atom in nine of ten, but about one magnetic run in fifty ended in another state."}, "notes": ["The moments are spins alone, and a site's is that within a sphere whose radius is about 0.4 of its atom's shortest bond.", "A label such as Ni1 counts that element's sites, in the structure's order.", "Moments that are too large can reverse the polarisation's sign, as they do in iron.", "r²SCAN puts the magnetic metals Cr, Fe and Co too low in energy beside many of their compounds, so one that has been made can seem unstable, most of all where that element is among its competing phases.", "In our tests r²SCAN made most magnetic metals' net moments too large, a few by over half. A weak moment can be several times too large, and even a large one may not be real."], "caution": "Some of these results are doubtful; see the notes after them.", "structure": {"cell": {"a": 2.465, "c": 30.481}, "sites": [["Co", "3a", 0, 0, 0], ["Ni", "3a", 0, 0, 0.2014], ["Ni", "3a", 0, 0, 0.3992], ["Ni", "3a", 0, 0, 0.6008], ["Cu", "3a", 0, 0, 0.8007]], "relaxed_in": "r²SCAN", "starting_structure": "a calculated one from the Alexandria database"}, "values": {"magnetic_order": "ferromagnetic", "kind_of_order_is_decided_in_this_method": false, "net_moment_μB_per_formula_unit": 3.84, "magnetisation_T": 0.84, "site_moments_μB": {"Co": 2.0, "Ni1": 0.64, "Ni2": 0.73, "Ni3": 0.78}, "spin_polarisation_at_fermi_level_percent": -67, "list_of_orders": [{"order": "parallel spins", "energy_meV_per_magnetic_atom": 0}, {"order": "spins opposed in none of the Co–Ni2 pairs at 2.46 Å, none at 3.48 Å and all of the Ni2–Ni3 pairs at 6.15 Å", "energy_meV_per_magnetic_atom": 1.1}, {"order": "spins opposed in 1/6 of the Co–Ni2 pairs at 2.46 Å, half at 3.48 Å and half of the Ni2–Ni3 pairs at 6.15 Å (0.3 to 0.7 μB on Ni)", "energy_meV_per_magnetic_atom": 82}]}, "ground_state": {"method": "r²SCAN", "program": "dft", "energy_above_hull_meV_per_atom": 32}, "notes_on_the_results": {"notes": ["By their coarse meshes of k-points, the list's energies can be several meV off.", "The polarisation is averaged over about 0.1 eV, and is negative since it favours the minority spin.", "The magnetic order is undecided, since the lowest states are too close to rank with confidence. One of them has opposed spins and no net moment, and the values are for another.", "This is the lowest state found from 14 collinear starts. The list's distances and energies, per Co or Ni atom, are from rougher runs with fewer k-points, on the structure relaxed from parallel spins. With the two compared states relaxed and with the full k-points, the best other state lies 1.6 meV per Co or Ni atom higher. The list leaves out further states, from +124 up."]}}